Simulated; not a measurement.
{"material": "amorphous Ta₂Ti₂O₉ on GaSb", "family": "amorphous insulators on silicon, germanium and other cubic channels", "design": {"channel": "GaSb", "host": "Ta", "guest": "Ti", "share": 0.5, "nitrogen": 0}, "what": "one periodic stack of amorphous Ta₂Ti₂O₉ and GaSb(001), with two interfaces", "formula": "Ga48Ta24Ti24O120Sb40", "method": "A stack is periodic, with two abrupt interfaces on GaSb(001), and has no native oxide, interlayer, hydrogen or fixed charge. Both of the channel's faces end in Ga. The insulator has just enough extra anions to take the electrons of the faces' cut bonds. The insulator was melted and quenched between the faces by the learned potential PET-MAD, with every mass set to 25 u, under restraints that keep the channel whole, its back bonds free of anions, the anions apart and the film unpolarised. Then r²SCAN relaxed it for up to about eight steps at one k-point, with the channel's inner planes held, and lined up the two sides by the potentials at their atoms. The insulator's edges are medians over 6 cells of the glass alone, which PET-MAD quenched and r²SCAN relaxed. They are from PBE0 with 1/ε∞ of exact exchange, in one snapshot of PET-MAD's zero-point and 300 K vibrations. The channel's edges are HSE06's at r²SCAN's lattice, with the valence edge raised as spin–orbit coupling raises r²SCAN's. The code is our DFT code, but for the channel's lattice and spin–orbit shift and the glass's ε∞, which are VASP's.", "check_against_measurements": {"summary": "This method failed its check, against internal photoemission from one group on 12 channels and photoemission from seven groups on silicon. Between channels, a change in the insulator's conduction edge over the channel's valence edge was 0.68 eV off (root mean square), where 0.5 was allowed and predicting no change gives 0.70. A change of insulator was 0.69 eV off for electrons, against 0.64, and 0.87 for holes, against 0.92. Without silica, both were about twice as far off as predicting no change. Against internal photoemission, the conduction edges of insulators other than silica lay 0.5 eV too low on silicon, on average, and 0.5 eV too high on germanium. Barriers for holes were 0.7 eV too high on average, and Al₂O₃'s and HfO₂'s on silicon 0.9 to 2.3 eV too high. Nine of the alloy channels weren't compared, SiGe among them. The channel's gap, which the barrier for electrons subtracts, is unchecked, as are the density, the permittivity and the bonds.", "properties": {}}, "caveats": ["The potential feels no long-range field, and it sets where the ions near the interface end up, and so the interface's dipole. Melting eight pairs again in r²SCAN moved their mean barriers by up to 0.7 eV, and the standard errors leave that out.", "A stack has a gap if r²SCAN gives it over 0.3 eV at its one k-point. The others are averaged in, and the mean is unsound if they are the majority.", "By our own rule, a cell is partly crystallised if its cations' strongest Bragg peak is over half a perfect crystal's. Glassy ones have 0.15 to 0.4 of it, and some lie between.", "The hybrid's gaps of these glasses can miss those of real films by about 2 eV either way. Silica's is 9.9 eV against a measured 8.9 (Afanas'ev and Stesmans, 2000)."], "this_stack": {"electron_barrier_ev": 0.418, "hole_barrier_ev": 4.217, "r2scan_gap_at_one_k_point_ev": 0.344}, "mean_of_all_stacks": {"electron_barrier_ev": 1.053, "hole_barrier_ev": 3.582, "percent_with_a_gap": 100.0}, "partly_crystallised": false, "strongest_bragg_peak_of_the_cations": 0.157, "mean_atom_of_the_channel_faces": {"bonds_to_insulator_anions": 2.062, "bonds_to_insulator_cations": 0.062, "bonds_along_the_face": 0.0, "share_with_under_four_bonds": 0.0}, "largest_force_left_ev_angstrom": 0.371, "quench_ps": 14.1, "structure_from_learned_potential": {"lattice_angstrom": [[12.272, 0.0, 0.0], [0.0, 12.272, 0.0], [0.0, 0.0, 33.884]], "sites_fractional": [["Ga", 0.9869, 0.9702, 0.4488], ["Ga", 0.2768, 0.2975, 0.4588], ["Ga", 0.9682, 0.4956, 0.4533], ["Ga", 0.2426, 0.7161, 0.4513], ["Ga", 0.4922, 0.9996, 0.4611], ["Ga", 0.7769, 0.2776, 0.4488], ["Ga", 0.4725, 0.4831, 0.4487], ["Ga", 0.7831, 0.7967, 0.4477], ["Sb", 0.1235, 0.386, 0.4118], ["Sb", 0.3621, 0.1259, 0.4146], ["Sb", 0.1258, 0.8587, 0.4063], ["Sb", 0.3798, 0.6258, 0.4023], ["Sb", 0.6215, 0.3725, 0.4074], ["Sb", 0.8833, 0.1263, 0.4081], ["Sb", 0.6202, 0.8874, 0.4089], ["Sb", 0.8683, 0.6327, 0.4057], ["Ga", 0.0058, 0.2555, 0.3638], ["Ga", 0.2483, 0.9988, 0.3649], ["Ga", 0.9986, 0.7468, 0.3606], ["Ga", 0.2471, 0.5003, 0.362], ["Ga", 0.4937, 0.2411, 0.3651], ["Ga", 0.7503, 0.006, 0.3633], ["Ga", 0.5064, 0.7566, 0.3619], ["Ga", 0.7461, 0.4984, 0.3626], ["Sb", 0.125, 0.125, 0.3169], ["Sb", 0.375, 0.375, 0.3169], ["Sb", 0.125, 0.625, 0.3169], ["Sb", 0.375, 0.875, 0.3169], ["Sb", 0.625, 0.125, 0.3169], ["Sb", 0.875, 0.375, 0.3169], ["Sb", 0.625, 0.625, 0.3169], ["Sb", 0.875, 0.875, 0.3169], ["Ga", 0.0, 0.0, 0.2716], ["Ga", 0.25, 0.25, 0.2716], ["Ga", 0.0, 0.5, 0.2716], ["Ga", 0.25, 0.75, 0.2716], ["Ga", 0.5, 0.0, 0.2716], ["Ga", 0.75, 0.25, 0.2716], ["Ga", 0.5, 0.5, 0.2716], ["Ga", 0.75, 0.75, 0.2716], ["Sb", 0.125, 0.375, 0.2264], ["Sb", 0.375, 0.125, 0.2264], ["Sb", 0.125, 0.875, 0.2264], ["Sb", 0.375, 0.625, 0.2264], ["Sb", 0.625, 0.375, 0.2264], ["Sb", 0.875, 0.125, 0.2264], ["Sb", 0.625, 0.875, 0.2264], ["Sb", 0.875, 0.625, 0.2264], ["Ga", 0.0, 0.25, 0.1811], ["Ga", 0.25, 0.0, 0.1811], ["Ga", 0.0, 0.75, 0.1811], ["Ga", 0.25, 0.5, 0.1811], ["Ga", 0.5, 0.25, 0.1811], ["Ga", 0.75, 0.0, 0.1811], ["Ga", 0.5, 0.75, 0.1811], ["Ga", 0.75, 0.5, 0.1811], ["Sb", 0.125, 0.125, 0.1358], ["Sb", 0.375, 0.375, 0.1358], ["Sb", 0.125, 0.625, 0.1358], ["Sb", 0.375, 0.875, 0.1358], ["Sb", 0.625, 0.125, 0.1358], ["Sb", 0.875, 0.375, 0.1358], ["Sb", 0.625, 0.625, 0.1358], ["Sb", 0.875, 0.875, 0.1358], ["Ga", 0.0025, 0.9957, 0.0921], ["Ga", 0.2533, 0.2516, 0.089], ["Ga", 0.0008, 0.5004, 0.088], ["Ga", 0.2503, 0.7517, 0.0884], ["Ga", 0.5048, 0.9913, 0.0878], ["Ga", 0.7456, 0.2554, 0.091], ["Ga", 0.4953, 0.5036, 0.0923], ["Ga", 0.7526, 0.7494, 0.0867], ["Sb", 0.1251, 0.3706, 0.0427], ["Sb", 0.3755, 0.1193, 0.0446], ["Sb", 0.1209, 0.8786, 0.043], ["Sb", 0.3745, 0.6233, 0.0437], ["Sb", 0.6047, 0.3677, 0.0494], ["Sb", 0.8765, 0.1219, 0.051], ["Sb", 0.6325, 0.8765, 0.0377], ["Sb", 0.8824, 0.6281, 0.0411], ["Ga", 0.014, 0.2186, 0.0022], ["Ga", 0.2118, 0.0364, 0.9999], ["Ga", 0.9715, 0.7962, 0.9938], ["Ga", 0.224, 0.5155, 0.9969], ["Ga", 0.4946, 0.2157, 0.9904], ["Ga", 0.7901, 0.9975, 0.9952], ["Ga", 0.5402, 0.7083, 0.9979], ["Ga", 0.726, 0.5013, 0.0086], ["Ta", 0.585, 0.3405, 0.5947], ["Ta", 0.4134, 0.7716, 0.7716], ["O", 0.7493, 0.6624, 0.735], ["O", 0.691, 0.0148, 0.6356], ["O", 0.4161, 0.3353, 0.9735], ["O", 0.6561, 0.6173, 0.9777], ["Ta", 0.943, 0.8254, 0.6042], ["O", 0.0833, 0.4332, 0.7753], ["O", 0.9333, 0.6926, 0.5787], ["O", 0.1109, 0.5547, 0.7183], ["O", 0.4549, 0.7184, 0.9522], ["O", 0.2872, 0.8913, 0.7785], ["O", 0.4473, 0.6277, 0.6333], ["Ta", 0.3772, 0.287, 0.6762], ["Ta", 0.9795, 0.7091, 0.8118], ["O", 0.3036, 0.2583, 0.7256], ["Ta", 0.135, 0.1908, 0.6244], ["Ti", 0.5395, 0.7908, 0.8914], ["O", 0.1676, 0.0381, 0.6149], ["Ti", 0.2423, 0.5907, 0.5346], ["Ta", 0.0111, 0.1784, 0.819], ["O", 0.3349, 0.0276, 0.8686], ["O", 0.515, 0.3224, 0.8947], ["Ti", 0.4651, 0.6137, 0.5805], ["O", 0.8422, 0.4026, 0.6459], ["O", 0.8987, 0.4831, 0.5764], ["Ta", 0.8428, 0.3886, 0.5295], ["O", 0.5502, 0.2477, 0.5538], ["O", 0.6677, 0.308, 0.8235], ["O", 0.0451, 0.1784, 0.7627], ["O", 0.3556, 0.8376, 0.5909], ["O", 0.0375, 0.5605, 0.6295], ["O", 0.5549, 0.4009, 0.7497], ["Ti", 0.8129, 0.696, 0.6862], ["Ta", 0.7877, 0.1959, 0.8489], ["O", 0.66, 0.5167, 0.7968], ["O", 0.2176, 0.5109, 0.8324], ["O", 0.2204, 0.6475, 0.6558], ["O", 0.1904, 0.3119, 0.5975], ["O", 0.3355, 0.5021, 0.7621], ["O", 0.385, 0.0441, 0.7227], ["O", 0.3751, 0.6817, 0.5394], ["O", 0.9633, 0.3329, 0.7134], ["O", 0.5134, 0.2222, 0.6953], ["Ti", 0.6388, 0.1621, 0.5212], ["O", 0.7382, 0.9192, 0.7833], ["Ta", 0.0755, 0.6505, 0.6743], ["O", 0.2912, 0.1066, 0.7934], ["O", 0.7205, 0.7297, 0.4907], ["Ta", 0.8373, 0.2539, 0.6228], ["O", 0.1155, 0.1319, 0.9796], ["O", 0.5676, 0.8641, 0.8443], ["O", 0.5179, 0.8877, 0.7615], ["O", 0.6996, 0.0697, 0.8464], ["O", 0.2055, 0.2739, 0.5063], ["Ti", 0.0162, 0.5774, 0.5537], ["O", 0.6914, 0.4956, 0.8818], ["Ta", 0.4828, 0.507, 0.7784], ["Ti", 0.5251, 0.0253, 0.7393], ["Ti", 0.2189, 0.6976, 0.8475], ["O", 0.8637, 0.3909, 0.4688], ["Ta", 0.051, 0.6266, 0.9218], ["O", 0.4552, 0.1355, 0.9427], ["O", 0.0661, 0.0317, 0.491], ["O", 0.0483, 0.6913, 0.8617], ["O", 0.9035, 0.9598, 0.6406], ["O", 0.2863, 0.9745, 0.9554], ["O", 0.8605, 0.8798, 0.9783], ["O", 0.6681, 0.0385, 0.5476], ["O", 0.9895, 0.2565, 0.6226], ["Ti", 0.8776, 0.9553, 0.7729], ["O", 0.2236, 0.592, 0.482], ["Ta", 0.2257, 0.8723, 0.7201], ["O", 0.0333, 0.7607, 0.9453], ["Ta", 0.7665, 0.246, 0.9505], ["O", 0.7513, 0.2583, 0.5047], ["Ti", 0.8845, 0.53, 0.629], ["Ti", 0.7579, 0.0037, 0.5881], ["O", 0.4768, 0.4538, 0.8295], ["O", 0.6375, 0.2512, 0.9789], ["O", 0.751, 0.4437, 0.9564], ["O", 0.5762, 0.1187, 0.4779], ["O", 0.3242, 0.5299, 0.5857], ["O", 0.9457, 0.7488, 0.6582], ["Ta", 0.7965, 0.9888, 0.6776], ["O", 0.2689, 0.817, 0.4895], ["O", 0.334, 0.434, 0.6733], ["O", 0.5375, 0.5721, 0.4866], ["O", 0.136, 0.4734, 0.5469], ["O", 0.9758, 0.8458, 0.7883], ["Ti", 0.6958, 0.3696, 0.773], ["O", 0.8792, 0.889, 0.4687], ["O", 0.134, 0.6703, 0.7939], ["O", 0.7538, 0.3314, 0.5765], ["Ta", 0.9755, 0.4687, 0.7367], ["O", 0.1083, 0.0507, 0.8309], ["O", 0.1664, 0.0108, 0.7293], ["O", 0.2182, 0.6532, 0.9009], ["O", 0.7706, 0.8448, 0.6913], ["O", 0.3126, 0.5124, 0.9512], ["O", 0.5859, 0.6915, 0.5621], ["Ta", 0.6471, 0.6255, 0.5175], ["Ti", 0.6295, 0.9709, 0.8146], ["O", 0.0807, 0.1646, 0.6799], ["O", 0.2101, 0.8437, 0.8485], ["O", 0.943, 0.6041, 0.7716], ["O", 0.6703, 0.2684, 0.6395], ["O", 0.4544, 0.923, 0.5064], ["O", 0.9771, 0.3194, 0.5338], ["O", 0.9041, 0.2774, 0.9704], ["Ti", 0.1597, 0.4043, 0.8661], ["O", 0.337, 0.6932, 0.8101], ["Ti", 0.1933, 0.5342, 0.779], ["O", 0.1331, 0.6759, 0.5491], ["Ta", 0.2423, 0.9852, 0.8262], ["Ta", 0.3962, 0.3924, 0.9243], ["O", 0.8236, 0.4517, 0.7594], ["O", 0.1051, 0.5658, 0.9676], ["O", 0.1099, 0.7832, 0.7092], ["O", 0.8711, 0.2624, 0.8071], ["Ti", 0.7796, 0.5978, 0.7803], ["O", 0.5516, 0.4816, 0.5773], ["Ta", 0.0995, 0.0214, 0.5431], ["O", 0.8366, 0.1311, 0.5882], ["O", 0.9245, 0.1627, 0.8692], ["O", 0.5145, 0.655, 0.765], ["Ti", 0.2679, 0.1214, 0.742], ["Ti", 0.6592, 0.2032, 0.6913], ["O", 0.5545, 0.0806, 0.786], ["O", 0.7144, 0.2687, 0.734], ["O", 0.4658, 0.3201, 0.6271], ["O", 0.2765, 0.898, 0.6683], ["O", 0.9973, 0.9305, 0.5648], ["O", 0.5063, 0.916, 0.9205], ["O", 0.8019, 0.8616, 0.5846], ["O", 0.8981, 0.0568, 0.8064], ["Ti", 0.5916, 0.4027, 0.8608], ["O", 0.6554, 0.7057, 0.9053], ["O", 0.1097, 0.8119, 0.6155], ["Ti", 0.3225, 0.5507, 0.6393], ["O", 0.2313, 0.9464, 0.5508], ["O", 0.8288, 0.6866, 0.8224], ["O", 0.7384, 0.5065, 0.5233], ["O", 0.885, 0.608, 0.921], ["O", 0.7665, 0.6245, 0.6442], ["O", 0.4678, 0.5235, 0.9055], ["O", 0.2816, 0.196, 0.6504], ["O", 0.4124, 0.7247, 0.878], ["O", 0.3867, 0.3862, 0.4726], ["O", 0.1019, 0.2873, 0.8389], ["O", 0.7445, 0.2735, 0.8948], ["Ta", 0.7359, 0.579, 0.9258], ["Ta", 0.234, 0.8966, 0.6147], ["Ti", 0.1273, 0.3191, 0.5462], ["O", 0.7735, 0.0958, 0.9528], ["O", 0.9241, 0.5722, 0.6929], ["Ti", 0.3522, 0.8433, 0.5305], ["O", 0.9589, 0.5415, 0.5064], ["O", 0.2721, 0.3469, 0.8964], ["O", 0.8286, 0.168, 0.6729], ["O", 0.3387, 0.754, 0.7253], ["Ta", 0.3934, 0.0156, 0.9215], ["O", 0.0637, 0.4765, 0.8929], ["Ti", 0.3736, 0.6347, 0.9209], ["O", 0.8941, 0.0315, 0.7239], ["O", 0.0923, 0.1623, 0.5648], ["O", 0.6537, 0.0545, 0.7084], ["Ti", 0.9757, 0.1801, 0.7142]]}, "structure_after_r2scan": {"lattice_angstrom": [[12.272, 0.0, 0.0], [0.0, 12.272, 0.0], [0.0, 0.0, 33.884]], "sites_fractional": [["Ga", 0.9939, 0.9713, 0.4502], ["Ga", 0.2871, 0.296, 0.4599], ["Ga", 0.9801, 0.4973, 0.4499], ["Ga", 0.2495, 0.7157, 0.4498], ["Ga", 0.5018, 0.9957, 0.4604], ["Ga", 0.789, 0.2787, 0.4483], ["Ga", 0.4832, 0.4789, 0.4492], ["Ga", 0.7934, 0.7955, 0.449], ["Sb", 0.1331, 0.3839, 0.4119], ["Sb", 0.3685, 0.124, 0.4161], ["Sb", 0.129, 0.8574, 0.4071], ["Sb", 0.3901, 0.6245, 0.4029], ["Sb", 0.6291, 0.3693, 0.4078], ["Sb", 0.8914, 0.1263, 0.4085], ["Sb", 0.6289, 0.885, 0.41], ["Sb", 0.8704, 0.6317, 0.405], ["Ga", 0.0102, 0.2574, 0.3633], ["Ga", 0.2497, 0.9995, 0.365], ["Ga", 0.0003, 0.7477, 0.3601], ["Ga", 0.2519, 0.5037, 0.362], ["Ga", 0.4967, 0.2407, 0.3647], ["Ga", 0.7532, 0.0079, 0.3633], ["Ga", 0.5107, 0.7591, 0.3616], ["Ga", 0.7473, 0.4999, 0.3617], ["Sb", 0.125, 0.125, 0.3169], ["Sb", 0.375, 0.375, 0.3169], ["Sb", 0.125, 0.625, 0.3169], ["Sb", 0.375, 0.875, 0.3169], ["Sb", 0.625, 0.125, 0.3169], ["Sb", 0.875, 0.375, 0.3169], ["Sb", 0.625, 0.625, 0.3169], ["Sb", 0.875, 0.875, 0.3169], ["Ga", 0.0, 0.0, 0.2716], ["Ga", 0.25, 0.25, 0.2716], ["Ga", 0.0, 0.5, 0.2716], ["Ga", 0.25, 0.75, 0.2716], ["Ga", 0.5, 0.0, 0.2716], ["Ga", 0.75, 0.25, 0.2716], ["Ga", 0.5, 0.5, 0.2716], ["Ga", 0.75, 0.75, 0.2716], ["Sb", 0.125, 0.375, 0.2264], ["Sb", 0.375, 0.125, 0.2264], ["Sb", 0.125, 0.875, 0.2264], ["Sb", 0.375, 0.625, 0.2264], ["Sb", 0.625, 0.375, 0.2264], ["Sb", 0.875, 0.125, 0.2264], ["Sb", 0.625, 0.875, 0.2264], ["Sb", 0.875, 0.625, 0.2264], ["Ga", 0.0, 0.25, 0.1811], ["Ga", 0.25, 0.0, 0.1811], ["Ga", 0.0, 0.75, 0.1811], ["Ga", 0.25, 0.5, 0.1811], ["Ga", 0.5, 0.25, 0.1811], ["Ga", 0.75, 0.0, 0.1811], ["Ga", 0.5, 0.75, 0.1811], ["Ga", 0.75, 0.5, 0.1811], ["Sb", 0.125, 0.125, 0.1358], ["Sb", 0.375, 0.375, 0.1358], ["Sb", 0.125, 0.625, 0.1358], ["Sb", 0.375, 0.875, 0.1358], ["Sb", 0.625, 0.125, 0.1358], ["Sb", 0.875, 0.375, 0.1358], ["Sb", 0.625, 0.625, 0.1358], ["Sb", 0.875, 0.875, 0.1358], ["Ga", 0.0009, 0.9978, 0.0922], ["Ga", 0.251, 0.2519, 0.0892], ["Ga", 0.9987, 0.4998, 0.0893], ["Ga", 0.2503, 0.7536, 0.0891], ["Ga", 0.4987, 0.996, 0.0884], ["Ga", 0.7447, 0.256, 0.091], ["Ga", 0.4933, 0.5042, 0.0917], ["Ga", 0.7492, 0.7502, 0.088], ["Sb", 0.1126, 0.363, 0.0431], ["Sb", 0.3699, 0.1203, 0.0433], ["Sb", 0.121, 0.8792, 0.0439], ["Sb", 0.3664, 0.6223, 0.0424], ["Sb", 0.6031, 0.3676, 0.0484], ["Sb", 0.8689, 0.1182, 0.0499], ["Sb", 0.6223, 0.8742, 0.0392], ["Sb", 0.8759, 0.6247, 0.0426], ["Ga", 0.0037, 0.2115, 0.0001], ["Ga", 0.2082, 0.0342, 0.999], ["Ga", 0.9685, 0.7876, 0.9999], ["Ga", 0.2058, 0.5123, 0.9998], ["Ga", 0.4938, 0.2286, 0.9928], ["Ga", 0.7799, 0.9809, 0.9985], ["Ga", 0.5286, 0.7123, 0.997], ["Ga", 0.7189, 0.5069, 0.0085], ["Ta", 0.6168, 0.3326, 0.5958], ["Ta", 0.4409, 0.775, 0.7845], ["O", 0.7714, 0.6532, 0.7348], ["O", 0.7209, 0.018, 0.6345], ["O", 0.4149, 0.3475, 0.9747], ["O", 0.6449, 0.6243, 0.9769], ["Ta", 0.9689, 0.8169, 0.6068], ["O", 0.1174, 0.4362, 0.7791], ["O", 0.9602, 0.6782, 0.5832], ["O", 0.1433, 0.5627, 0.7246], ["O", 0.4533, 0.7309, 0.9474], ["O", 0.3162, 0.902, 0.786], ["O", 0.4655, 0.6128, 0.6314], ["Ta", 0.4113, 0.2822, 0.6788], ["Ta", 0.9831, 0.7103, 0.8185], ["O", 0.3398, 0.2502, 0.7265], ["Ta", 0.1697, 0.1845, 0.6282], ["Ti", 0.5138, 0.7863, 0.8955], ["O", 0.2042, 0.0338, 0.6206], ["Ti", 0.2642, 0.58, 0.5311], ["Ta", 0.9993, 0.1779, 0.8179], ["O", 0.3236, 0.0455, 0.867], ["O", 0.5011, 0.328, 0.898], ["Ti", 0.4829, 0.5987, 0.5786], ["O", 0.8953, 0.3865, 0.6387], ["O", 0.9367, 0.475, 0.5689], ["Ta", 0.8589, 0.3711, 0.5297], ["O", 0.5705, 0.232, 0.5593], ["O", 0.6601, 0.2876, 0.8211], ["O", 0.0234, 0.178, 0.7601], ["O", 0.3771, 0.8246, 0.5892], ["O", 0.0616, 0.5494, 0.6367], ["O", 0.5791, 0.3947, 0.7487], ["Ti", 0.8378, 0.6796, 0.6857], ["Ta", 0.7683, 0.1769, 0.842], ["O", 0.6884, 0.4976, 0.7974], ["O", 0.2434, 0.4905, 0.837], ["O", 0.2441, 0.6372, 0.6558], ["O", 0.1963, 0.3141, 0.6006], ["O", 0.363, 0.5009, 0.7662], ["O", 0.3771, 0.0253, 0.7219], ["O", 0.3954, 0.6692, 0.5373], ["O", 0.0089, 0.3466, 0.7107], ["O", 0.5351, 0.1834, 0.6971], ["Ti", 0.6545, 0.1522, 0.5228], ["O", 0.7387, 0.898, 0.7877], ["Ta", 0.1054, 0.6531, 0.68], ["O", 0.2758, 0.1218, 0.7894], ["O", 0.7371, 0.7232, 0.4922], ["Ta", 0.8643, 0.2381, 0.6268], ["O", 0.1106, 0.1287, 0.9789], ["O", 0.5231, 0.8479, 0.8317], ["O", 0.5384, 0.8947, 0.7569], ["O", 0.6776, 0.051, 0.8427], ["O", 0.2217, 0.2651, 0.5089], ["Ti", 0.0392, 0.5825, 0.5457], ["O", 0.6802, 0.4895, 0.8836], ["Ta", 0.5121, 0.4969, 0.7807], ["Ti", 0.5299, 0.0312, 0.7332], ["Ti", 0.2274, 0.7201, 0.8521], ["O", 0.8831, 0.3879, 0.4712], ["Ta", 0.0372, 0.6281, 0.9238], ["O", 0.4442, 0.1435, 0.9439], ["O", 0.0783, 0.0292, 0.4926], ["O", 0.0281, 0.7123, 0.8704], ["O", 0.9287, 0.9502, 0.6429], ["O", 0.2853, 0.9763, 0.9539], ["O", 0.8549, 0.8651, 0.983], ["O", 0.7018, 0.0323, 0.5481], ["O", 0.0191, 0.2138, 0.6407], ["Ti", 0.8746, 0.945, 0.778], ["O", 0.2387, 0.5876, 0.4798], ["Ta", 0.2685, 0.8771, 0.7218], ["O", 0.0337, 0.7551, 0.9518], ["Ta", 0.759, 0.2121, 0.9454], ["O", 0.7622, 0.2516, 0.5046], ["Ti", 0.925, 0.5228, 0.6214], ["Ti", 0.7917, 0.9988, 0.5885], ["O", 0.5006, 0.4405, 0.8308], ["O", 0.6372, 0.24, 0.9744], ["O", 0.7446, 0.4555, 0.9568], ["O", 0.5838, 0.1115, 0.4815], ["O", 0.3424, 0.5161, 0.5841], ["O", 0.9716, 0.7442, 0.6604], ["Ta", 0.8144, 0.9655, 0.6792], ["O", 0.2778, 0.8088, 0.4909], ["O", 0.3563, 0.4253, 0.6736], ["O", 0.561, 0.5589, 0.4871], ["O", 0.1491, 0.4667, 0.5424], ["O", 0.9802, 0.8474, 0.7951], ["Ti", 0.73, 0.3555, 0.7745], ["O", 0.8872, 0.8898, 0.4708], ["O", 0.1388, 0.6642, 0.8074], ["O", 0.7776, 0.3213, 0.5785], ["Ta", 0.0097, 0.4749, 0.7417], ["O", 0.0961, 0.0569, 0.8264], ["O", 0.1748, 0.9928, 0.7364], ["O", 0.2031, 0.6578, 0.9038], ["O", 0.7759, 0.8217, 0.683], ["O", 0.3007, 0.5184, 0.9554], ["O", 0.6055, 0.6761, 0.5628], ["Ta", 0.6693, 0.614, 0.5178], ["Ti", 0.6124, 0.9547, 0.8071], ["O", 0.1493, 0.1674, 0.693], ["O", 0.2002, 0.8599, 0.8489], ["O", 0.9614, 0.5901, 0.7811], ["O", 0.707, 0.2551, 0.642], ["O", 0.4672, 0.9165, 0.5058], ["O", 0.9921, 0.2997, 0.5354], ["O", 0.8923, 0.2572, 0.9651], ["Ti", 0.1528, 0.4009, 0.8661], ["O", 0.3336, 0.6898, 0.8102], ["Ti", 0.2275, 0.5394, 0.7873], ["O", 0.1622, 0.6708, 0.549], ["Ta", 0.2411, 0.0007, 0.8229], ["Ta", 0.3805, 0.3969, 0.9255], ["O", 0.851, 0.4431, 0.7572], ["O", 0.0886, 0.5506, 0.9671], ["O", 0.1523, 0.7807, 0.7097], ["O", 0.8504, 0.2677, 0.803], ["Ti", 0.8002, 0.5873, 0.7803], ["O", 0.572, 0.4667, 0.5753], ["Ta", 0.1182, 0.017, 0.5438], ["O", 0.875, 0.1264, 0.5885], ["O", 0.9089, 0.1685, 0.8659], ["O", 0.5347, 0.6527, 0.7776], ["Ti", 0.2627, 0.1218, 0.7362], ["Ti", 0.686, 0.1834, 0.6922], ["O", 0.5579, 0.0834, 0.78], ["O", 0.7318, 0.2602, 0.7325], ["O", 0.5135, 0.3235, 0.6352], ["O", 0.3081, 0.8865, 0.6677], ["O", 0.0193, 0.9241, 0.5667], ["O", 0.5016, 0.9274, 0.913], ["O", 0.8282, 0.853, 0.5871], ["O", 0.8699, 0.0664, 0.8059], ["Ti", 0.6021, 0.3762, 0.8645], ["O", 0.635, 0.707, 0.9023], ["O", 0.1337, 0.808, 0.617], ["Ti", 0.3403, 0.5374, 0.6378], ["O", 0.2502, 0.9425, 0.5522], ["O", 0.8304, 0.6836, 0.8218], ["O", 0.7671, 0.4994, 0.5259], ["O", 0.8734, 0.6137, 0.9218], ["O", 0.8044, 0.5986, 0.6444], ["O", 0.4344, 0.533, 0.9031], ["O", 0.3214, 0.1998, 0.6478], ["O", 0.3781, 0.7346, 0.8793], ["O", 0.3922, 0.3898, 0.4757], ["O", 0.0856, 0.2887, 0.8379], ["O", 0.7191, 0.2496, 0.8906], ["Ta", 0.7246, 0.5821, 0.9259], ["Ta", 0.2609, 0.8884, 0.6149], ["Ti", 0.1418, 0.3135, 0.5475], ["O", 0.7624, 0.0649, 0.9515], ["O", 0.9587, 0.5851, 0.7027], ["Ti", 0.3679, 0.8344, 0.5296], ["O", 0.9927, 0.5753, 0.4973], ["O", 0.252, 0.3432, 0.9026], ["O", 0.8566, 0.1572, 0.6788], ["O", 0.3756, 0.7664, 0.7339], ["Ta", 0.3865, 0.0271, 0.9195], ["O", 0.058, 0.4868, 0.8875], ["Ti", 0.3497, 0.6373, 0.9243], ["O", 0.8971, 0.9878, 0.7267], ["O", 0.1189, 0.1533, 0.5699], ["O", 0.6775, 0.036, 0.709], ["Ti", 0.0078, 0.199, 0.7074]]}, "definitions": "The barrier for holes is the channel's valence edge less the insulator's, and that for electrons is the insulator's conduction edge less the channel's. By our own rule, the glass's valence edge passes over one filled level for every 20 anions, which in oxides usually puts it 0.2 to 0.7 eV under the highest, and with nitrogen can put it further. Its conduction edge passes over up to as many empty levels that are spread over fewer than ten atoms.", "run_times": ["r²SCAN and HSE06 on the channel's crystal in our DFT code (8 atoms): 64 s on 16 vCPUs (AMD EPYC).", "melt, quench and vibrations of the glass with PET-MAD, 6 runs (104 atoms): 1,567 to 2,513 s each on 4 vCPUs (AMD EPYC).", "r²SCAN relaxation of the glass in our DFT code, 6 runs (104 atoms): 155 to 322 s each on 16 vCPUs (AMD EPYC, Intel Xeon).", "levels of the glass in our DFT code, once with HSE06 and twice with dielectric-dependent PBE0, 6 runs (104 atoms): 269 to 443 s each on 16 vCPUs (AMD EPYC, Intel Xeon).", "melt and quench of the insulator on the channel with PET-MAD, 10 runs (256 atoms): 718 to 1,366 s each on 16 vCPUs (AMD EPYC, Intel Xeon).", "r²SCAN relaxation of the stack in our DFT code, 10 runs (256 atoms): 258 to 1,908 s each on 16 vCPUs (AMD EPYC, Intel Xeon)."]}